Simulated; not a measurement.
{"formula": "Zr2Cu2Sn", "space_group": "Cmmm", "property": "relaxed structure and formation energy", "method": {"name": "r²SCAN", "program": "dft", "known_error": "On alloys and other crystals with few anions or none in our tests, it missed measured formation enthalpies by 0.05 eV per atom and volumes by 1.5% on average. Its competing phases and elements may have used any of our builds. Put on one zero, their energies agreed within 0.13 meV per atom in nine of ten, but about one magnetic run in fifty ended in another state."}, "notes": ["A learned potential took the relaxation's first steps, and DFT finished it. No distortion of lower symmetry was looked for, except any that an order of spins or orbitals brings, so the crystal may be unstable against one.", "The values with spin–orbit coupling rest on a further run, with no atom moved. All the others leave it out.", "The hull is built from a list of measured and predicted phases of these elements, in the same method. Most of those were relaxed by a learned potential and then loosely by DFT, which in a few left the potential's cell as it was.", "In our tests the cohesive energies of 22 transition metals missed by 0.4 eV per atom on average, and a compound carries its elements' errors in proportion.", "The states at the Fermi level are averaged over about 0.1 eV.", "The formation energy is relative to ω-Zr (lower in r²SCAN than its usual form), fcc Cu and grey Sn.", "Our list of phases has no other structure of this formula, so none was compared.", "r²SCAN puts grey tin, the reference for Sn, about 0.1 eV per atom too far below white tin, the metal (against the real difference in Mehl et al., arXiv:2010.07168). So a metal's formation energy can be about 0.1 eV too high for each Sn atom, as our fit to measured intermetallics also finds, with a wide scatter. That changes its energy above the hull only where elemental Sn is a competing phase."], "structure": {"cell": {"a": 4.22, "b": 13.18, "c": 3.23}, "sites": [["Zr", "4i", 0, 0.1298, 0], ["Cu", "4j", 0, 0.2992, 0.5], ["Sn", "2c", 0.5, 0, 0.5]], "relaxed_in": "r²SCAN", "before_relaxation": {"source": "a calculated one from the Alexandria database", "space_group": "Cmmm", "cell": {"a": 4.282, "b": 13.327, "c": 3.208}, "sites": [["Zr", "4i", 0, 0.1279, 0], ["Cu", "4j", 0, 0.2987, 0.5], ["Sn", "2c", 0.5, 0, 0.5]]}}, "values": {"formation_energy_eV_per_atom": -0.353, "energy_above_hull_meV_per_atom": 65, "cohesive_energy_eV_per_atom": 4.84, "band_gap_eV": 0.0, "states_at_fermi_level_per_eV_per_atom": 0.74, "unenhanced_sommerfeld_coefficient_mJ_per_K2_per_mol_of_atoms": 1.74, "density_g_per_cm3": 7.92, "volume_Å3_per_atom": 17.96, "magnetic_order": "none", "formation_energy_with_spin_orbit_eV_per_atom": -0.354, "band_gap_with_spin_orbit_eV": 0.0, "states_at_fermi_level_with_spin_orbit_per_eV_per_atom": 0.74, "dimensions_of_bonding": 3, "is_polar": false, "nearest_neighbours_Å": {"Cu–Cu": 2.48, "Cu–Sn": 2.65, "Zr–Cu": 2.76}, "neighbours": {"Zr": "6 Cu (2 at 2.76 and 4 at 2.82 Å), 4 Sn at 3.16 Å and 3 Zr (2 at 3.23 and 1 at 3.42 Å)", "Cu": "2 Cu at 2.48 Å, 1 Sn at 2.65 Å and 6 Zr (2 at 2.76 and 4 at 2.82 Å)", "Sn": "2 Cu at 2.65 Å (180° apart), 8 Zr at 3.16 Å and 2 Sn at 3.23 Å [cuboctahedron]"}, "lowest_mixture_of_other_formulas": [{"formula": "Zr14Cu51", "space_group": "P-6", "share_of_atoms": 0.457, "formation_energy_eV_per_atom": -0.176, "structure_is_from": "the Materials Project"}, {"formula": "Zr10CuSn7", "space_group": "P-31m", "share_of_atoms": 0.344, "formation_energy_eV_per_atom": -0.638, "structure_is_by_analogy": true}, {"formula": "Zr5CuSn3", "space_group": "P6_3/mcm", "share_of_atoms": 0.199, "formation_energy_eV_per_atom": -0.595, "structure_is_from": "the Materials Project"}], "energy_above_that_mixture_meV_per_atom": 65}, "notes_on_the_results": {"notes": ["No lower state came from starting with parallel or opposed spins. The first, coarse run had moments, which died in the relaxation."]}, "run_times": {"relaxation_and_ground_state": ["The learned potential PET-MAD, first guess at the structure, which DFT may not use (5 atoms): 16 s on 4 vCPUs (AMD EPYC).", "r²SCAN single point, 10 runs: from 8 s (5 atoms, 96 k-points, spin-polarised) to 26 s (10 atoms, 192 k-points, spin-polarised, light settings) on 4 vCPUs (AMD EPYC), summing to 2.5 min.", "r²SCAN single point (10 atoms, 192 k-points, spin-polarised, light settings): 11 s on 16 vCPUs (AMD EPYC).", "r²SCAN relaxation, 2 runs (5 atoms, 432 k-points, spin-polarised, 4 steps): 10 to 11 s each on 16 vCPUs (AMD EPYC).", "r²SCAN single point with band energies (5 atoms, 480 k-points, bands at 390 k-points): 16 s on 4 vCPUs (AMD EPYC).", "r²SCAN single point with density of states (5 atoms, 256 k-points, 2,048-point k-mesh for the density of states): 13 s on 4 vCPUs (AMD EPYC).", "r²SCAN+SOC single point with density of states (5 atoms, 256 k-points, 2,048-point k-mesh for the density of states): 17 s on 16 vCPUs (AMD EPYC).", "Together these used 26 vCPU-minutes."]}}